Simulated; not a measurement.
{"formula": "La2Y3S4", "space_group": "C2/m", "property": "optical response and colour of a metal", "method": {"name": "r²SCAN", "program": "dft", "known_error": "In our tests on 21 metals, its reflectance near 633 nm missed the measured one by 4 percentage points in the median, but by 19 to 28 in copper, TiN and AuAl₂, and in an earlier test by 38 in VN."}, "notes": ["The spectrum is that of independent particles, without local fields or spin–orbit coupling. The free electrons' damping isn't calculated, but taken as 0.1 eV. The transitions between bands are smeared by 0.1 eV, and their lifetimes, which would smooth peaks and dips, are left out.", "A reflectance is a flat surface's at normal incidence, and the colour is that of its mirror reflection in daylight. They and ε are means over polarisations. The film is free-standing and has that mean ε, and the sunlight is AM1.5G. The sphere is far smaller than the wavelength, and a value for a range is a mean over photon energy.", "r²SCAN misplaces the f levels of La, so the transitions from or to them are unreliable.", "The lowest plasmon is taken as the first energy at which ε₁ rises through zero with an ε₂ under 2, or under 5 if that zero is sharp. The strongest peak of energy loss can lie far higher. Over 8 eV ε₁ often grazes zero, so the plasmon can be many eV wide, and another zero could have counted. Its energy hasn't been tested against measurement."], "structure": {"cell": {"a": 13.026, "b": 3.931, "c": 9.852, "beta": 118.12}, "sites": [["La", "4i", 0.4004, 0, 0.5913], ["Y", "2a", 0, 0, 0], ["Y", "4i", 0.2055, 0, 0.8072], ["S", "4i", 0.1955, 0, 0.2842], ["S", "4i", 0.3954, 0, 0.0925]], "relaxed_in": "r²SCAN", "starting_structure": "a calculated one from the Alexandria database"}, "values": {"unscreened_plasma_energy_of_free_electrons_eV": 3.58, "least_unscreened_plasma_energy_over_polarisations_eV": 3.01, "polarisation_of_plasmon_and_onset": "in the direction in which the crystal conducts best", "lowest_plasmon_eV": 12.49, "interband_onset_eV": null, "reflectance_percent": {"450 nm": 35, "550 nm": 46, "633 nm": 62, "650 nm": 64}, "permittivity_at_633_nm": {"ε1": -6.2, "ε2": 6.3}, "interband_ε2": {"0.5 eV": 56, "0.75 eV": 32, "1 eV": 27, "1.25 eV": 19, "1.5 eV": 14, "2 eV": 5.7, "3 eV": 4.2, "5 eV": 3.6}, "plasmonic_quality_−ε1/ε2_at_633_nm": 0.99, "colour_CIELAB": {"L*": 75, "a*": 9, "b*": 16, "C*": 18}, "sunlight_absorbed_by_an_opaque_piece_percent": 42, "daylight_through_a_10_nm_film_percent": 57, "width_of_hyperbolic_range_eV": 0.0, "absorption_of_a_small_sphere_in_water_um2_per_um3": {"400 to 700 nm": 40, "700 to 1350 nm": 7.4}, "mean_interband_ε2_from_800_to_2500_nm": 28}, "ground_state": {"method": "r²SCAN", "program": "dft", "energy_above_hull_meV_per_atom": 51, "magnetic_order": "none"}, "notes_on_the_results": {"notes": ["The free electrons' plasma energy is 3.58 eV (4.1 along b, 3.5 at 52° from c and 3.0 at 24° from a). The plasmon is given for light polarised in the direction in which the crystal conducts best. That polarisation's ε₁ first rises through zero at 3.30 eV, but with an ε₂ of 3.4 that is too damped to count as a plasmon. With such a loss a zero counts only if its width is under a fifth of its energy, and this one's width is 1.24 eV. The lowest zero that is sharp, or has little loss, is the plasmon at 12.49 eV.", "Up to 8 eV, the mean ε₂ of the transitions between bands has a local peak of 6.8 at 6.6 eV. For light polarised in the direction in which the crystal conducts best, the ε₂ of the transitions between bands is already over 1 at 0.3 eV, the lowest energy that is looked at, so no onset is given. A clear window, in which it stays under 1 just above the plasmon, is looked for only where the plasmon lies under 5 eV.", "At 633 nm, depending on the polarisation, the reflectance runs from 58 to 67%, a contrast of 9 points.", "Between 0.5 and 5 eV, a small sphere of it in water absorbs with its most prominent peak at 2.88 eV, where its cross-section for each volume is 47 μm² per μm³ and ε is −0.88 + 4.1i for the polarisation that absorbs most. The sphere's plasmon needs ε₁ near −3.5 and a small ε₂.", "From 2.64 eV to 3.49 eV, ε₁ is negative for one polarisation and positive for another. But to count as hyperbolic it has to be larger in size than ε₂ in both, and no such range is 0.05 eV wide. Within that stretch it comes nearest at 3.04 eV, where ε is −0.79 + 4.5i along b and 0.72 + 3.9i at 6° from c."]}, "run_times": {"this_property": ["r²SCAN single point with independent-particle optics (9 atoms, 288 k-points, 142 bands, k·p interpolation between the k-points): 3.6 min on 4 vCPUs (AMD EPYC)."]}}